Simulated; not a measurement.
{"film": "Mo", "face": "Mo(321)", "precursor": "Mo(CO)6", "co_reactants": ["O3"], "about": "A calculated cycle of thermal atomic layer deposition (ALD), in growth on one face of the film itself, so it says nothing of nucleation on another material. Its values are calculated, and use a measurement only where they say so. The precursor and the process may never have been tried, and volatility wasn't calculated. * marks an adsorbed species, (g) a gas and (s) a solid. Formulas show which atoms are joined, and no multiple bonds.", "caveat": "In rev-vdW-DF2's tests of this slab with Cl, CO and an adatom, a finer k-mesh than the energies' moved an energy of adsorption by up to 0.02 eV (0.9%), a wider cell (where the site was the same) by 0.010 eV (0.5%), and more held layers by 0.007 eV (0.4%), where the percentages are of those energies' mean size.", "series": ["Thermal ALD on Mo(321) with O3, in which the metal's precursor changes", "Thermal ALD on Mo(321) from Mo(CO)6, in which the co-reactant changes", "Thermal ALD from Mo(CO)6 and O3, in which the film or its face changes"], "conditions": "Mo(CO)6 at 10 Pa for 2 s, then O3 at 100 Pa for 10 s, each followed by 5 s in vacuum.", "method": {"slab": "The slab was cut from the crystal at rev-vdW-DF2's lattice (a = 3.149 Å), and is 8.2 Å thick, with its lowest 45% of atoms held. It has narrow (110) terraces, between close-packed steps.", "dft": "Plane-wave PAW DFT in our DFT code. Each adsorbed fragment and each step was calculated alone on a slab about 11 to 14 Å wide. Learned potentials proposed poses and paths, and rev-vdW-DF2 gave the structures and the adsorbates' harmonic vibrations. r²SCAN+rVV10, optB88-vdW and RPBE are single points on those. optB88-vdW is close kin to rev-vdW-DF2, so their agreement shows little. RPBE has no dispersion, and can leave a molecule unbound on those structures, which acts as a false barrier to its landing, so its kinetics means little for bulky precursors.", "network": "The steps were listed by rule: the loss of each ligand, the scissions of small fragments, chosen transfers of H and of ligands, and the ways to volatile products. A step outside that list may be faster. A metal complex or silane that any of our cycles doses is taken only in the pose in which it lands, even where a step makes it on the face. Some have a form that is lower by 0.2 to about 2 eV, so such a step can be far too slow. No step here joins C* to C2*, which can matter. ", "rates": "Harmonic transition-state theory, on the adsorbates' own modes less a saddle's lowest, with those under 50 cm⁻¹ raised to that, and ideal gases with their full entropy. There's no tunnelling, and equivalent paths count once. Diffusion and a molecule's landing in its adsorbed state are assumed to have no barrier. An atom joins or leaves a solid, with no barrier, as a bare adatom. On a flat face a lone one usually lies well above the solid, so the last ligand may leave more easily at a real step or island. A metal atom can also do so with one of the face's O, as at a kink, and in a further run with one halogen. Either can give etching, which may or may not be real. Where DFT's layers of a compound film's own elements, or of Al or Zn, gather into islands, atoms also pass straight between those and the solids, which can speed etching as well as growth, though a step's values are a lone adatom's. Other atoms first have to leave theirs.", "simulation": "Our own mean-field rate equations, with 15 sites a nm² and nothing fitted to measurements, ran from the clean face for up to 100 cycles. Residues can go on building up for thousands, so even a growth that isn't marked as still changing may later fall, or stop. By-products never return, one with a metal, Si or B but no C or H leaves no faster than its vapour pressure in that functional allows (where it isn't also a reactant, and the calculated solids and 100 Pa of O2 can make it up; RPBE's is often many powers of ten above the others', and can give false etching), and the face keeps its structure. In a cycle, residues stay on top and block the face, and a solid that their chemical potentials favour is only noted. The precursor was also run by itself, on the steps that all its cycles on this face share, and once more with its metal's carbides, nitrides, oxides and phosphides free to grow and one atomic layer of the film within reach. Any carbon of its own can also become graphite, with no barrier, in a third such run, and in no other. In those three its own O, and its N except on a nitride, are crowded as its other fragments are. No other solid has a surface of its own, so the model can miss the growth of an oxide that ends a real window. The cycles ended sooner only where they repeated exactly, or were very slow to integrate. Any others are marked as still changing if their deposit varied by over 5% plus 0.005 atoms a nm² in the last 30, unless they swing. A swing's mean can depend on the time steps. Bare foreign adatoms that are under 1e-20 a site name no solid, unless the face also holds islands of them, or bare carbon chains.", "crowding": "A fragment's binding weakens as in DFT's layers of it, or of one with the same two or more atoms other than H, and steeply beyond the densest, which a small cell can make too sharp for a large ligand. Any other, and NH3, is raised by the layer's spreading pressure times its van der Waals footprint, and if it's volatile by at most its binding. Any attraction in DFT's layers is left out, unless single atoms gather into islands. A gas with a calculated vapour pressure counts as volatile above 1e-4 Pa, a sharp switch that can itself start or stop the growth. Only this cycle's own layers lend their curves, so another cycle on this face may crowd the same fragment differently. A molecule that may lie on top of the layer takes almost no room, so one that evaporates slowly can pile up past a layer. A metal complex's saddle is raised as its reactants are, and any other by the mean of its two sides. There are no hydrogen bonds between unlike species, so NH3 and H2O are hindered too much. In 5678 of our rev-vdW-DF2 calculations of a fragment or a saddle in a layer of another, made after this rule was chosen, the mean rise was 0.52 eV, and 0.80 eV by this rule, whose mean error was 0.50 eV (77% of the rises' mean size). 40% of those layers were of O, CO, Cl or F, and 75% on pure metals. A full layer can jam, since a step's products need their whole size in it, which can give a false lack of growth. Growth can be very sensitive to those sizes: making one residue 7% smaller cut one cycle's a hundredfold, and giving fragments that differ only in H their own sizes, in place of one, moved some onsets by over 200 K, in several functionals alike. The model also assumes that H crowds only H, that bare metal atoms crowd only each other, that a co-reactant's own O, N, halogen, Si, B, Al or Zn species crowd only each other (but for O beside a halide or oxide precursor), and that all the rest crowd each other. In DFT's layers those groups do crowd each other. The assumption stands in for a real layer's defects and for reactions on top of it, so the groups' amounts can add up to more than a real face holds. One further run has a single group."}, "checks_against_measurements": ["This model missed our pass mark against published processes (70% of each outcome right, and temperatures within 50 K, better than guessing their median and 75% in order). So did an earlier version, whose cases guided its changes. It ran at its own doses, on flat faces, and is fitted to no case, but wasn't built blind to any. Growth counted, self-limited or not, at any temperature that the paper tried, unless one foreign solid stayed favoured. The figures are rev-vdW-DF2's. Its new cases are too few for a pass. Of 6 processes that grew the metal, it grew it in 3, but all of those are just old cases with one more dose. In 6 that grew an oxide or a nitride, it grew no metal, but nothing else either. For 7 precursors, its temperatures of decomposition were a mean 219 K from the published ones (42% of the absolute temperature; +162 K with its sign), or 120 K (23%; +40 K) if their carbon can become graphite, against 85 K for guessing their median. Many of the published ones are only upper bounds, and one is disputed. On the old cases, which are no test of the changes, it grew the metal in 19 of the 24 that did (RPBE in 4, and rev-vdW-DF2 in 2 if every adsorbate crowds every other), and wrongly in 3 of the 11 that didn't. It was off by 78 K (16%; +58 K) in 18 lowest reported temperatures of growth, against 47 K for guessing, and by 267 K (50%; +255 K) in 8 of decomposition, or 126 K (24%; +37 K) with graphite, against 86 K. Temperatures outside 50 to 650 °C count as those ends, and without graphite 9 of the 15 precursors didn't decompose below 650 °C. Most of the processes that grew the metal burn the ligands of Ru, Rh or Ir, and none confirms the model's growth from a chloride, or of a silicide or an aluminide.", "The model also missed our pass mark on published processes for Co, Cu, Ni, Pt, W and four nitrides, with no silicide or aluminide among them. They were listed beforehand, but the model was then changed after runs on closely related cycles, and a few weren't calculated. In rev-vdW-DF2 it grew the metal in 13 of 15 that did (7 if every adsorbate crowds every other, and 4 in RPBE), though two of those were only a Cu precursor's own decomposition. The count stayed at 13 until more of nitrogen's steps were added, which made it 14, but that came after these results had been seen, so the gain is no test. It grew the metal in just 2 of 12 more that had been set aside as poorer tests. It grew a conducting nitride in 2 of 10 that did, and only from 450 °C. Of 28 that gave an oxide, another nitride or nothing, it wrongly grew the conductor in 11 (4 with that crowding), and nothing in 14. With O₂ or O₃ as the only co-reactant, all 12 processes of Co, Cu, Ni and W really gave oxides, but it gave the metal in 7. It was off by a mean 122 K (23% of the absolute temperature; +89 K with its sign) in 11 lowest reported temperatures of growth, most of all on the nitrides, against 79 K for guessing their median. In 11 temperatures of decomposition, many only bounds and none on Cu or Ni, it was off by 264 K (51%; +264 K), or 135 K (26%; +84 K) with graphite, against 66 K. Those figures count as 650 °C the 2 that didn't grow below that, and the 7 that didn't decompose (1 with graphite).", "Against the tabulated enthalpies of 26 whole reactions of 12 precursors (halides, carbonyls and RuO₄), for each molecule of precursor, the mean absolute error was 1.57 eV (47% of the mean size) in rev-vdW-DF2, 1.59 (47%) in r²SCAN+rVV10, 1.94 (57%) in optB88-vdW and 1.76 (52%) in RPBE. Every one was too far uphill in every method, so the methods' spread doesn't show this error. VASP repeated three of them in all but RPBE, and was a further 0.05 to 0.36 eV uphill (2% to 13% of the error). In rev-vdW-DF2, 93 differences between them of over 0.3 eV (5.1 on average) were 15% off, and 95% had the right sign. So rev-vdW-DF2 missed our pass mark (0.5 eV and 15%). For 3 that burn two precursors' ligands, the mean absolute error was 5.53 eV (8.9% of the mean size) in rev-vdW-DF2, 4.46 (7.1%) in r²SCAN+rVV10, 5.67 (9.1%) in optB88-vdW and 4.88 (7.8%) in RPBE. So rev-vdW-DF2 missed our pass mark (the same).", "Against 15 barriers of small molecules on Ru, Rh, Ir and NiAl, derived from measurements (three are those of functionals that match molecular beams, one of them RPBE), the mean absolute error was 0.41 eV (46% of the mean size) in rev-vdW-DF2, 0.50 (55%) in r²SCAN+rVV10, 0.35 (39%) in optB88-vdW and 0.16 (18%) in RPBE. On average rev-vdW-DF2 put the 7 from the gas 0.56 eV (77%) too low, the 5 splittings on the surface 0.29 eV (31%) too low and the 3 recombinations 0.28 eV (22%) too high. In rev-vdW-DF2, 29 differences between them of over 0.2 eV (0.87 on average) were 58% off, and 86% had the right sign. So rev-vdW-DF2 missed our pass mark (0.2 eV and 25%, with differences under 50% off and 85% right in sign). RPBE met it. Trends between faces are barely tested. No measured case had a halogen, a precursor or a large ligand, or was on Mo or a silicide.", "Against 9 binding energies of H, O and small molecules on Ru, Rh and Ir, derived from measurements, the mean absolute error was 0.33 eV (29% of the mean size) in rev-vdW-DF2, 0.49 (43%) in r²SCAN+rVV10, 0.33 (29%) in optB88-vdW and 0.29 (25%) in RPBE. In rev-vdW-DF2, all of them were too strong. RPBE's error is mostly that of NH₃ and two alkanes, which it binds too weakly or not at all. In rev-vdW-DF2, 7 differences between them of over 0.2 eV (0.61 on average) were 25% off, and 100% had the right sign. So rev-vdW-DF2 missed our pass mark (0.2 eV and 25%, with differences under 50% off and 85% right in sign). Trends between faces are barely tested. No measured case had a halogen, a precursor or a large ligand, or was on Mo or a compound."], "this_network": {"fragments": 18, "steps": {"with a saddle": 15, "with no saddle on their lowest proposed path": 1, "dropped, since a fragment of theirs falls apart by itself": 1}, "layers": 4}, "how_steps_are_given": "Each functional's list is the reaction energy and the barrier (electronic, in eV), and log10 of the rate constant per second at 200, 300 and 400 °C. All are for the bare face, and count from reactants that lie apart, so crowding changes them. A rate is the constant times each reactant's coverage, and a landing's is for one site at its dose's pressure. The bonds and the prefactor are rev-vdW-DF2's, and the prefactor goes with the electronic barrier at 300 °C. The lists of fastest steps rank only scissions, chosen transfers and desorption, and not additions or most other reverse steps, which may be faster.", "cycle": {"simulation": "rev-vdW-DF2's at 100 °C", "outcome": "self-limited growth, with solid MoO2 favoured", "its last cycle's balance for each Mo atom, to two figures, without traces but with side reactions, which an endless supply of gas can make huge": "Mo(CO)6(g) + 7.2e+06 O3(g) → Mo(s) + 4 CO2(g) + 2 CO(g) + 1.1e+07 O2(g)", "doubt": "For its gases to leave at 100 °C, the model's crowding has to weaken their binding: O2's by at least 2.5 eV. On a real face they may stay, or react in another way.", "route": "One closed route along that cycle's net flows, for one unit of Mo. Others run beside it, so its net reaction needn't be the balance.", "net": {"reaction": "Mo(CO)6(g) + 2 O3(g) → Mo(s) + 6 CO2(g)", "electronic energy, and free energy at 200, 300 and 400 °C with each gas at 1 bar, in eV": {"rev-vdW-DF2": [-16.71, -18.09, -18.4, -18.71], "r²SCAN+rVV10": [-17.73, -19.11, -19.42, -19.73], "optB88-vdW": [-16.53, -17.91, -18.23, -18.53], "RPBE": [-16.78, -18.15, -18.47, -18.77]}, "agreement": "The functionals agree on the sign at 300 °C, where they differ by up to 1.19 eV, or 6% of its mean size.", "by_other_methods": {"about": "Enthalpy at 298 K, partly from measurement. The gases and the solid's free atoms are in each method, in Gaussians, with rev-vdW-DF2's vibrations. The atoms condense by their elements' measured enthalpies of sublimation (CRC Handbook, 2000), and a compound forms from its elements in rev-vdW-DF2. It has no spin–orbit coupling, whose lowering of a heavy atom would put deposition further downhill. No rate or simulation uses it. Against the tabulated enthalpies of 12 reductions of gaseous halides and oxides by H₂, the mean absolute error was 0.46 eV (20% of the mean size) in ωB97M-V, 0.55 (23%) in ωB97M(2) and 0.35 (15%) in CCSD(T). So ωB97M-V missed our pass mark (0.5 eV and 15%). On the 26 reactions by which the slabs' methods were checked, the mean absolute error was 0.72 eV (21% of the mean size) in ωB97M-V, 0.85 (25%) in ωB97M(2) and 0.32 (9.4%) in CCSD(T). On the 3 that burn ligands, the mean absolute error was 1.68 eV (2.7% of the mean size) in ωB97M-V, 1.68 (2.7%) in ωB97M(2) and 0.32 (2.1%) in CCSD(T) (on the 1 that gave a value). No scored case had Rh or Ir.", "enthalpy_at_25_°C_eV": {"CCSD(T)": -17.82, "ωB97M-V": -18.95, "ωB97M(2)": -18.1}}}, "doses": [{"dose": "Mo(CO)6", "sum": "Mo(CO)6(g) + 6 O* → Mo(s) + 6 CO2(g)", "steps": [{"step": "Mo(CO)6(g) → Mo(CO)6*", "rev-vdW-DF2": [-5.35, 0.0, 3.7, 3.7, 3.6], "r²SCAN+rVV10": [-5.97, 0.0, 3.7, 3.7, 3.6], "optB88-vdW": [-4.94, 0.0, 3.7, 3.7, 3.6], "RPBE": [-2.4, 0.0, 3.7, 3.7, 3.6]}, {"step": "Mo(CO)6* → Mo(CO)5* + CO*", "rev-vdW-DF2": [-1.11, 0.02, 12.4, 12.5, 12.5], "r²SCAN+rVV10": [-1.24, 0.0, 12.7, 12.7, 12.7], "optB88-vdW": [-0.99, 0.02, 12.4, 12.4, 12.5], "RPBE": [-0.91, 0.01, 12.5, 12.5, 12.5], "bonds_at_the_saddle": "Mo–C 2.39 Å", "log10_prefactor": 12.6}, {"step": "Mo(CO)5* → Mo(CO)4* + CO*", "rev-vdW-DF2": [-1.05, 0.18, 10.7, 11.1, 11.4], "r²SCAN+rVV10": [-1.3, 0.07, 11.9, 12.1, 12.2], "optB88-vdW": [-1.03, 0.1, 11.6, 11.9, 12.0], "RPBE": [-1.04, 0.0, 13.0, 13.1, 13.1], "bonds_at_the_saddle": "Mo–C 2.71 Å", "log10_prefactor": 12.7}, {"step": "Mo(CO)4* → Mo(CO)3* + CO*", "rev-vdW-DF2": [-0.54, 0.51, 6.9, 7.8, 8.5], "r²SCAN+rVV10": [0.49, 7.1, 8.0, 8.6], "optB88-vdW": [-0.45, 0.56, 6.4, 7.4, 8.1], "RPBE": [-0.28, 0.71, 4.8, 6.1, 7.0], "bonds_at_the_saddle": "Mo–C 2.82 Å", "log10_prefactor": 12.3}, {"step": "Mo(CO)3* → Mo(CO)2* + CO*", "rev-vdW-DF2": [-0.2, 0.42, 8.6, 9.4, 9.9], "r²SCAN+rVV10": [-0.15, 0.44, 8.3, 9.2, 9.8], "optB88-vdW": [-0.19, 0.4, 8.8, 9.5, 10.1], "RPBE": [-0.29, 0.35, 9.3, 10.0, 10.4], "bonds_at_the_saddle": "Mo–C 3.01 Å", "log10_prefactor": 13.0}, {"step": "Mo(CO)2* → Mo(CO)* + CO*", "rev-vdW-DF2": [0.27, 5.7, 6.9, 7.8], "r²SCAN+rVV10": [0.29, 0.67, 5.5, 6.8, 7.6], "optB88-vdW": [0.29, 0.62, 6.0, 7.2, 8.0], "RPBE": [0.34, 0.6, 6.2, 7.3, 8.1], "bonds_at_the_saddle": "Mo–C 2.92 Å", "log10_prefactor": 12.6}, {"step": "Mo(CO)* → Mo* + CO*", "rev-vdW-DF2": [0.22, 0.49, 8.0, 9.0, 9.7], "r²SCAN+rVV10": [0.35, 0.66, 6.2, 7.5, 8.4], "optB88-vdW": [0.16, 0.35, 9.5, 10.2, 10.7], "RPBE": [0.07, 0.07, 12.4, 12.6, 12.8], "bonds_at_the_saddle": "Mo–C 2.79 Å", "log10_prefactor": 13.3}, {"step": "CO* + O* → CO2*", "times": "6", "rev-vdW-DF2": [1.21, 1.62, -5.1, -2.0, 0.1], "r²SCAN+rVV10": [1.28, 1.73, -6.2, -3.0, -0.7], "optB88-vdW": [1.2, 1.6, -4.9, -1.9, 0.2], "RPBE": [1.24, 1.69, -5.8, -2.6, -0.4], "bonds_at_the_saddle": "C–O 1.65 Å", "log10_prefactor": 12.2}, {"step": "CO2* → CO2(g)", "times": "6", "rev-vdW-DF2": [2.07, 2.07, -5.6, -1.8, 0.9], "r²SCAN+rVV10": [2.34, 2.34, -8.4, -4.1, -1.1], "optB88-vdW": [2.05, 2.05, -5.3, -1.5, 1.1], "RPBE": [1.08, 1.08, 5.0, 7.0, 8.3], "log10_prefactor": 16.5}, {"step": "Mo* → Mo(s)", "reaction_energy_eV": {"rev-vdW-DF2": -0.52, "r²SCAN+rVV10": -0.58, "optB88-vdW": -0.5, "RPBE": -0.5}}]}, {"dose": "O3", "sum": "2 O3(g) → 6 O*", "steps": [{"step": "O3(g) → 3 O*", "times": "2", "note": "No minimum was found for O3*, whose pieces stand for it.", "rev-vdW-DF2": [-14.05, 0.0, 5.1, 5.0, 5.0], "r²SCAN+rVV10": [-15.09, 0.0, 5.1, 5.0, 5.0], "optB88-vdW": [-14.18, 0.0, 5.1, 5.0, 5.0], "RPBE": [-12.84, 0.0, 5.1, 5.0, 5.0]}]}]}, "competing_reactions": {"fastest_steps_of_each_reactant_and_ligand": {"Mo(CO)6*": [{"step": "Mo(CO)6* → Mo(CO)5* + CO*", "values": "as above"}, {"step": "Mo(CO)6* + O* → Mo(CO)5* + CO2*", "rev-vdW-DF2": [0.1, -11.7, -7.5, -4.5], "r²SCAN+rVV10": [0.04, -11.7, -7.5, -4.5], "optB88-vdW": [0.21, 2.17, -10.9, -6.8, -3.9], "RPBE": [0.33, 2.27, -11.9, -7.6, -4.6], "bonds_at_the_saddle": "Mo–C 3.39 Å, C–O 1.69 Å", "log10_prefactor": 12.3}, {"step": "Mo(CO)6* → Mo(CO)6(g)", "rev-vdW-DF2": [5.35, 5.35, -37.9, -27.8, -20.7], "r²SCAN+rVV10": [5.97, 5.97, -44.5, -33.2, -25.3], "optB88-vdW": [4.94, 4.94, -33.5, -24.2, -17.7], "RPBE": [2.4, 2.4, -6.5, -1.9, 1.3], "log10_prefactor": 19.3}], "CO*": [{"step": "CO* → C* + O*", "rev-vdW-DF2": [-1.35, 0.55, 7.0, 7.9, 8.6], "r²SCAN+rVV10": [-1.5, 0.56, 6.8, 7.8, 8.5], "optB88-vdW": [-1.36, 0.54, 7.1, 8.0, 8.7], "RPBE": [-1.21, 0.62, 6.2, 7.3, 8.1], "bonds_at_the_saddle": "C–O 1.81 Å", "log10_prefactor": 12.8}, {"step": "CO* → CO(g)", "rev-vdW-DF2": [2.23, 2.23, -7.3, -3.2, -0.4], "r²SCAN+rVV10": [2.42, 2.42, -9.3, -4.9, -1.8], "optB88-vdW": [2.12, 2.12, -6.1, -2.3, 0.4], "RPBE": [1.59, 1.59, -0.5, 2.4, 4.4], "log10_prefactor": 16.4}]}, "the_precursor_alone": {"about": "One dose and purge of the precursor on the clean face at 400 °C, in rev-vdW-DF2's simulation.", "gases_given_off_less_taken_up_per_nm2": {"CO(g)": 16000, "Mo(CO)6(g)": -2700, "CO2(g)": 0.024}, "left_on_each_nm2": {"O*": 5.4, "C*": 4.0, "C2*": 0.72}, "one_of_its_routes": "Mo(CO)6(g) → Mo(s) + 6 CO(g)", "steps": [{"step": "Mo(CO)6(g) → Mo(CO)6*", "values": "as above"}, {"step": "Mo(CO)6* → Mo(CO)5* + CO*", "values": "as above"}, {"step": "Mo(CO)5* → Mo(CO)4* + CO*", "values": "as above"}, {"step": "Mo(CO)4* → Mo(CO)3* + CO*", "values": "as above"}, {"step": "Mo(CO)3* → Mo(CO)2* + CO*", "values": "as above"}, {"step": "Mo(CO)2* → Mo(CO)* + CO*", "values": "as above"}, {"step": "Mo(CO)* → Mo* + CO*", "values": "as above"}, {"step": "CO* → CO(g)", "times": "6", "values": "as above"}, {"step": "Mo* → Mo(s)", "values": "as above"}]}, "by_thermodynamics": {"about": "Each reactant's most favourable overall reaction by itself or with the film, whatever its rate, among the calculated solids and this network's gases, by rev-vdW-DF2's free energy at 300 °C.", "Mo(CO)6": {"reaction": "14 Mo(s) + Mo(CO)6(g) → 6 Mo2C(s) + 3 MoO2(s)", "electronic energy, and free energy at 200, 300 and 400 °C with each gas at 1 bar, in eV": {"rev-vdW-DF2": [-12.88, -11.18, -10.78, -10.4], "r²SCAN+rVV10": [-13.41, -11.72, -11.31, -10.93], "optB88-vdW": [-13.02, -11.33, -10.93, -10.54], "RPBE": [-7.84, -6.15, -5.75, -5.36]}, "agreement": "The functionals agree on the sign at 300 °C, where they differ by up to 5.56 eV, or 57% of its mean size."}, "O3": {"reaction": "3/2 Mo(s) + O3(g) → 3/2 MoO2(s)", "electronic energy, and free energy at 200, 300 and 400 °C with each gas at 1 bar, in eV": {"rev-vdW-DF2": [-10.72, -9.65, -9.43, -9.23], "r²SCAN+rVV10": [-11.53, -10.45, -10.24, -10.03], "optB88-vdW": [-11.21, -10.13, -9.92, -9.71], "RPBE": [-9.26, -8.18, -7.97, -7.76]}, "agreement": "The functionals agree on the sign at 300 °C, where they differ by up to 2.27 eV, or 24% of its mean size."}}, "decomposition_in_the_gas": {"method": "Single points in Gaussian bases in our DFT code, on PBE0-D3(BJ) structures, for the single steps that a search with the learned potential OrbMol-v2 found likeliest. Saddles have transition-state theory's rates, and bonds that break without one a ceiling, from rejoining at every collision. The rates are for 10 Pa of the vapour in 100 Pa of N2, and are forward ones alone, so less is lost where the products rejoin. Surfaces, chains and routes of several steps aren't counted, and can be far faster. Against 5 measured rates of silanes' and aluminium alkyls' eliminations at high pressure, the rates were off by a mean factor of 18.1 in ωB97M-V, 19.8 in PBE0-D3(BJ) and 86.0 in r²SCAN-D4. As free-energy barriers, in ωB97M-V, 8 differences between them of over 0.2 eV (0.68 on average) were 29% off, and 100% had the right sign. So ωB97M-V missed our pass mark (tenfold, with differences under 50% off and 85% right in sign). No transition metal's rate was checked, nor the slowing at low pressure. These rates aren't in the simulation.", "Mo(CO)6": {"fastest_at_400_°C": "Mo(CO)6 → Mo(CO)5 + CO", "log10 of a ceiling on the calculated channels' forward rate per second at 200, 300 and 400 °C": {"ωB97M-V": [1.6, 4.4, 5.6], "PBE0-D3(BJ)": [0.0, 3.2, 5.1], "r²SCAN-D4": [0.0, 3.2, 5.1], "ωB97M(2)": [0.3, 3.5, 5.2], "CCSD(T)": [1.2, 4.1, 5.5]}}, "O3": {"fastest_at_400_°C": "O3 → O2 + O", "log10 of a ceiling on the calculated channels' forward rate per second at 200, 300 and 400 °C": {"ωB97M-V": [0.5, 1.8, 2.7], "PBE0-D3(BJ)": [0.5, 1.8, 2.7], "r²SCAN-D4": [-1.4, 0.2, 1.4], "ωB97M(2)": [0.3, 1.6, 2.5], "CCSD(T)": [-1.6, 0.1, 1.3]}}}}, "simulated_growth": {"about": "Simulated every 25 °C. Growth is the metal's atoms a nm² in the last cycle, and counts from 0.15. It's unlimited, as in chemical vapour deposition, if it's over 30 or if a dose of the precursor by itself still deposits over a quarter as much after 200 to 1,900 s of it, on the shared steps, which lack any traps or routes that this cycle's add. That deposit may then still be changing, by tenfold or more. What one reactant deposits otherwise is named at about that share, and etching is a net loss of the metal. Such rates assume an endless supply of gas. Self-limited growth needn't be saturated, since the cycle may clear the residues that stop a reactant by itself. A window is where growth is self-limited, the metal's share of the deposit is within 9 at.% of the film's, the precursor doesn't go on depositing with its residues, and no foreign solid is named. One is named only if it's favoured at the end of every dose (in unlimited growth, of the precursor's), among the elements and the incomplete set of compounds, nearly all binary, that were calculated. The face also has to hold over one atom a nm² of each of its foreign elements, even if only in whole ligands, so a solid may be favoured within a window too. Of several, the one that gains most for each of its atoms is named, though another may be more stable. Wherever growth passed those tests as self-limited, up to five cycles were also run with the precursor's dose 100 times as long, and likewise with that of any co-reactant with Al or Zn. The precursor's part of a deposit is its metal, and that co-reactant's is all the rest. Unless that part was then under 4.5 atoms a nm², or under 7.5 times the usual growth, whole runs followed with the dose 10 and 100 times as long, and one that swings gives its mean. A rise from one length to the next is steep if each usual dose's length adds over 0.15 atoms a nm², and over a quarter of the usual growth. Growth doesn't count as self-limited where that part passes 45 atoms a nm² (80 for the precursor on a metal, with a co-reactant of Si or B, or with one of Al or Zn where the precursor alone deposits under 0.15) with or after a steep rise, even if it then levels off. Where the hundredfold dose gave under 45, but over 13.5 and over 22.5 times the usual growth, a dose 1,000 times as long was run too, which counts only if its own rise is steep. All those runs start from the clean face, which a longer dose can poison sooner, so a rise can be missed. The amounts are given up to 400 °C, and not for the further runs. All four functionals put every checked deposition from a halide, a carbonyl or RuO4 too far uphill, by about half of its enthalpy's mean size, so a lack of growth, or etching, may be false even where they agree.", "doubt": "With O2 or O3 alone, all 12 checked published processes of Co, Cu, Ni and W gave oxides, which can't grow in these cycles, so the growth of metallic Mo is probably false. In the model all sites are alike, and each fragment and top has the best place that was found, so on this face every site can act as the step's edge, and the terraces have no paths of their own. The precursor's carbon has no sink in the model's main runs, so any that stays shuts the face, and limits the growth by assumption. A lack of deposition by the precursor alone, or a window's upper end, is therefore no sign that it's stable. In the other limit, if its carbon can also become graphite with no barrier, which may be too easy, the precursor alone first goes on depositing at 100 °C in rev-vdW-DF2. Only bare C atoms and chains become graphite, so any other fragments can jam the face, and delay that by over 100 K. MoO3 leaves as fast as its vapour pressure in the model allows at 300 to 375 °C in RPBE. That rate is an upper bound, and the pressure can be several powers of ten off, so any etching, onset or end of growth there is unsure. Near or below the simulated amounts of C* and O*, DFT's layers rebuild the face or react, so their saturation is unsure, and a real face may go on reacting.", "rev-vdW-DF2": {"outcomes": {"50 to 100 °C": "self-limited growth, with solid MoO2 favoured", "125 to 150 °C": "growth, with solid MoO2 favoured; the deposit rises steeply with a longer dose of Mo(CO)6, to several layers", "175 to 200 °C": "unlimited growth, with solid MoO2 favoured", "225 °C": "unlimited growth, with solid MoC favoured", "250 to 650 °C": "unlimited growth, with solid C favoured"}, "°C": [100, 150, 200, 250, 300, 350, 400], "Mo in a cycle": [2.7, 16, 420, 6300, 52000, 18000, 16000], "Mo from the precursor alone, with no sink for its carbon": [0.24, 1.0, 1.3, 24, 130, 520, 1500], "the same if its residues can form solids": [0.24, 2.9, 0.42, 0.23, 0.17, 0.13, 0.099], "Mo from the precursor alone, if its residues can form solids, and its carbon graphite, with no barrier": [0.24, 2.9, 0.42, 0.23, 0.17, 0.13, 0.099], "atoms a nm² in a cycle with longer doses of Mo(CO)6": {"100 °C": {"times as long": [1, 10, 100], "Mo": [2.7, 4.4, 21]}, "125 °C": {"times as long": [1, 10, 100], "Mo": [4.4, 21, 180]}, "150 °C": {"times as long": [1, 10, 100], "Mo": [16, 140, 1400]}}, "C left in broken ligands by its first dose": [1.9, 5.9, 6.0, 6.3, 6.0, 5.8, 5.4]}, "r²SCAN+rVV10": {"outcomes": {"50 to 125 °C": "self-limited growth, with solid MoO2 favoured", "150 °C": "self-limited growth, with solid MoO2 favoured; the precursor by itself deposits more if its residues can form Mo2C", "175 to 200 °C": "growth, with solid MoO2 favoured; the deposit rises steeply with a longer dose of Mo(CO)6, to several layers; the precursor by itself deposits more if its residues can form Mo2C", "225 °C": "unlimited growth, with solid MoO2 favoured; the precursor by itself deposits more if its residues can form Mo2C", "250 °C": "unlimited growth, with solid MoO2 favoured", "275 °C": "unlimited growth, with solid MoC favoured", "300 to 650 °C": "unlimited growth, with solid C favoured"}, "°C": [100, 150, 200, 250, 300, 350, 400], "Mo in a cycle": [2.5, 3.0, 23, 420, 5000, 37000, 36000], "Mo from the precursor alone, with no sink for its carbon": [0.009, 0.44, 0.4, 2.2, 38, 220, 730], "the same if its residues can form solids": [0.0077, 1.3, 14, 12, 3.7, 1.3, 0.57], "Mo from the precursor alone, if its residues can form solids, and its carbon graphite, with no barrier": [0.0077, 1.3, 14, 12, 3.7, 1.3, 0.57], "atoms a nm² in a cycle with longer doses of Mo(CO)6": {"150 °C": {"times as long": [1, 10, 100], "Mo": [3.0, 7.4, 52]}, "175 °C": {"times as long": [1, 10, 100], "Mo": [6.0, 38, 350]}, "200 °C": {"times as long": [1, 10, 100], "Mo": [23, 210, 2100]}}, "C left in broken ligands by its first dose": [1.4, 2.5, 5.7, 5.8, 6.4, 6.3, 6.1]}, "optB88-vdW": {"outcomes": {"50 to 75 °C": "self-limited growth, with solid MoO2 favoured", "100 °C": "self-limited growth, with solid MoO2 favoured; the precursor by itself deposits more if its residues can form MoO2", "125 °C": "growth, with solid MoO2 favoured; the deposit rises steeply with a longer dose of Mo(CO)6, to several layers; the precursor by itself deposits more if its residues can form Mo2C", "150 to 175 °C": "unlimited growth, with solid MoO2 favoured; the precursor by itself deposits more if its residues can form Mo2C", "200 °C": "unlimited growth, with solid MoC favoured; the precursor by itself deposits more if its residues can form Mo2C", "225 to 650 °C": "unlimited growth, with solid C favoured"}, "°C": [100, 150, 200, 250, 300, 350, 400], "Mo in a cycle": [3.1, 42, 1100, 16000, 50000, 3300, 7300], "Mo from the precursor alone, with no sink for its carbon": [0.2, 0.27, 0.37, 10, 74, 300, 1300], "the same if its residues can form solids": [1.7, 35, 630, 320, 73, 20, 7.2], "Mo from the precursor alone, if its residues can form solids, and its carbon graphite, with no barrier": [1.7, 35, 630, 320, 73, 20, 7.2], "atoms a nm² in a cycle with longer doses of Mo(CO)6": {"100 °C": {"times as long": [1, 10, 100], "Mo": [3.1, 8.3, 60]}, "125 °C": {"times as long": [1, 10, 100], "Mo": [8.0, 57, 550]}}, "C left in broken ligands by its first dose": [2.2, 5.7, 6.4, 6.1, 5.9, 5.9, 5.3]}, "RPBE": {"outcomes": {"50 °C": "growth, with solid Mo4O11 favoured; the deposit rises steeply with a longer dose of Mo(CO)6, to several layers; the precursor by itself deposits more if its residues can form Mo2C", "75 to 100 °C": "unlimited growth; the precursor by itself deposits more if its residues can form Mo2C", "125 °C": "unlimited growth", "150 to 200 °C": "unlimited growth, with solid Mo4O11 favoured", "225 to 650 °C": "unlimited growth, with solid Mo2C favoured"}, "°C": [100, 150, 200, 250, 300, 350, 400], "Mo in a cycle": [350, 12000, 150000, 60000, 14000, 6200, 25000], "Mo from the precursor alone, with no sink for its carbon": [12, 1.1, 1.1, 13, 98, 250, 370], "the same if its residues can form solids": [140, 7.6, 4.2, 2.7, 2.0, 1.6, 1.7], "Mo from the precursor alone, if its residues can form solids, and its carbon graphite, with no barrier": [140, 7.6, 4.2, 2.7, 2.0, 1.6, 1.7], "atoms a nm² in a cycle with longer doses of Mo(CO)6": {"50 °C": {"times as long": [1, 10, 100], "Mo": [5.7, 33, 310]}}, "C left in broken ligands by its first dose": [3.9, 3.8, 5.0, 4.9, 4.8, 4.5, 3.7]}, "rev-vdW-DF2, if every adsorbate crowds every other": {"50 to 75 °C": "no growth of Mo, with solid MoO2 favoured", "100 °C": "no growth of Mo, with solid C favoured", "125 to 150 °C": "no growth of Mo, with solid C favoured; the precursor by itself deposits more if its residues can form Mo2C", "175 to 275 °C": "no growth of Mo, with solid C favoured", "300 to 650 °C": "no growth of Mo, with solid MoO2 favoured"}}, "one_simulated_cycle": {"about": "Cycle 4 of rev-vdW-DF2's simulation at 100 °C, on each nm². Only the largest amounts are given.", "doses": [{"dose": "Mo(CO)6", "gases_given_off_less_taken_up": {"CO2(g)": 9.2, "CO(g)": 5.6, "Mo(CO)6(g)": -2.7}, "left_after_its_purge": {"O*": 11, "CO2*": 1.9, "MoO3*": 1.4, "Mo(CO)4*": 1.1, "Mo(CO)2*": 0.68, "Mo(CO)3*": 0.21}}, {"dose": "O3", "gases_given_off_less_taken_up": {"O2(g)": 30000000, "O3(g)": -20000000, "CO2(g)": 1.6}, "left_after_its_purge": {"O*": 15, "CO2*": 6.7, "MoO3*": 1.4}}]}, "simulated_window_up_to_400_°C": {"rev-vdW-DF2": "none", "r²SCAN+rVV10": "none", "optB88-vdW": "none", "RPBE": "none", "agreement": "No functional has one.", "rev-vdW-DF2, if every adsorbate crowds every other": "none", "self-limited growth, without the window's other conditions": {"rev-vdW-DF2": "50 to 100 °C", "r²SCAN+rVV10": "50 to 150 °C", "optB88-vdW": "50 to 100 °C", "RPBE": "none"}}}